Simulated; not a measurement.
{"formula": "La2MgBi5", "space_group": "Cmmm", "property": "plasma frequency and Fermi velocity", "method": {"name": "r²SCAN+rVV10", "program": "The DFT code and BoltzTraP2 26.3.1", "known_error": "In our tests on 28 metals, its plasma frequencies missed the measured ones by 13% in the median and were mostly too high, most of all in the magnets Fe and FeSn, at 1.7 and 2.6 times the measured."}, "notes": ["BoltzTraP2 interpolated the bands from 7239 irreducible k-points. The sums over the Fermi surface are at 300 K, without spin–orbit coupling. The plasma frequency is Drude's, unscreened. All electrons are taken to have one mean free path λ, which isn't calculated. Correlations that make electrons heavier are left out."], "values": {"plasma_frequency_eV": 4.51, "rms_fermi_velocity_1e5_m_per_s": 6.84, "resistivity_times_mean_free_path_1e-16_ohm_m2": 17.9, "lowest_plasma_frequency_eV": 3.9, "highest_plasma_frequency_eV": 4.99, "resistivity_times_mean_free_path_along_best_axis_1e-16_ohm_m2": 14.4, "resistivity_times_mean_free_path_along_worst_axis_1e-16_ohm_m2": 22.9}, "structure": {"cell": {"a": 9.176, "b": 10.303, "c": 5.087}, "sites": [["La", "4i", 0, 0.2166, 0], ["Mg", "2c", 0.5, 0, 0.5], ["Bi", "2d", 0, 0, 0.5], ["Bi", "4f", 0.25, 0.25, 0.5], ["Bi", "4g", 0.2876, 0, 0]], "relaxed_in": "r²SCAN+rVV10", "starting_structure": "a calculated one from the Alexandria database"}, "ground_state": {"method": "r²SCAN+rVV10", "program": "dft", "energy_above_hull_meV_per_atom": 74, "magnetic_order": "none"}, "notes_on_the_results": {"notes": ["The plasma frequency is 4.99 eV along c, 4.56 along b and 3.90 along a, with a root mean square of 4.51. On their own k-mesh, these sums have 0.50 states per eV and atom at the Fermi level.", "The resistivity times λ is 14.4 × 10⁻¹⁶ Ω m² along c, 18.4 along b and 22.9 along a, with a harmonic mean of 17.9."]}, "run_times": {"this_property": ["r²SCAN+rVV10 single point with band energies, 14 runs (8 atoms, 200 k-points): from 8 s (bands at 63 k-points) to 59 s (bands at 2,413 k-points) on 16 vCPUs (AMD EPYC), summing to 6.4 min.", "BoltzTraP2, band interpolation and Boltzmann transport, 5 runs (8 atoms, 5 bands): from 4 s (63 irreducible k-points) to 62 s (2,652 irreducible k-points) on 4 vCPUs (AMD EPYC), summing to 91 s.", "BoltzTraP2, band interpolation and Boltzmann transport (8 atoms, 5 bands, 7,239 irreducible k-points): 2.9 min on 32 vCPUs (Intel Xeon).", "Together these used 3.3 vCPU-hours."]}}